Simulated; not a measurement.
{"formula": "RbSr2Nb3O10", "space_group": "P4/mmm", "property": "band gap under pressure", "method": {"name": "r²SCAN, from cells of slightly less and more volume with the shape and atoms relaxed, at 0 K", "program": "dft", "known_error": "In our tests of r²SCAN on nine mostly stiff crystals without moments, the gap's dE/d ln V was on average 1.0 eV from the measured one and its dE/dP 7 meV per GPa, though a soft crystal's error per GPa can be many times that."}, "notes": ["The remaining notes are on the crystal's structure and ground state.", "The gap in r²SCAN is typically 20 to 30% too narrow, by our tests."], "caution": "Some of these results are doubtful; see the notes after them.", "structure": {"cell": {"a": 3.933, "c": 15.24}, "sites": [["Rb", "1a", 0, 0, 0], ["Sr", "2g", 0, 0, 0.3543], ["Nb", "1d", 0.5, 0.5, 0.5], ["Nb", "2h", 0.5, 0.5, 0.2135], ["O", "2e", 0, 0.5, 0.5], ["O", "2h", 0.5, 0.5, 0.098], ["O", "2h", 0.5, 0.5, 0.372], ["O", "4i", 0, 0.5, 0.2407]], "relaxed_in": "r²SCAN", "starting_structure": "a measured one from the Crystallography Open Database"}, "values": {"gap_slope_with_pressure_meV_per_GPa": -1.7, "gap_slope_with_log_volume_eV": 0.15, "least_direct_gap_slope_with_log_volume_eV": null, "hydrostatic_bulk_modulus_GPa": 91.9}, "ground_state": {"method": "r²SCAN", "program": "dft", "energy_above_hull_meV_per_atom": 0, "band_gap_eV": 1.99, "magnetic_order": "none"}, "notes_on_the_results": {"notes": ["With 2% less and more volume (steps of 0.02 in ln V), and the shape and atoms relaxed, the pressure changes by +1.98 and −1.69 GPa, which is a bulk modulus of 91.9 GPa. Each 1% of volume changes a by 0.17% and c by 0.65%.", "The r²SCAN gap changes by −5 meV when squeezed and by +1 meV when stretched, so dE/d ln V is 0.15 eV and dE/dP is −1.7 meV per GPa. The two sides differ, so that slope is rough.", "The least direct gap changes by −44 meV when squeezed and by +29 meV when stretched. Those make no single slope. The squeezed side alone gives a dE/d ln V of 2.18 eV and the stretched side 1.47, and neither counts as a result.", "A slope of under 1 eV in the volume is within the method's error, so even its sign is unsure."]}, "run_times": {"this_property": ["r²SCAN relaxation in a fixed cell, 5 runs (16 atoms, 196 k-points): from 14 s (5 steps) to 23 s (7 steps) on 16 vCPUs (AMD EPYC), summing to 86 s.", "r²SCAN single point with band energies, 3 runs (16 atoms): from 12 s (32 k-points, bands at 30 k-points) to 17 s (36 k-points, bands at 39 k-points) on 4 vCPUs (AMD EPYC), summing to 42 s.", "Together these used 26 vCPU-minutes."]}}